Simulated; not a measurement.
{"formula": "Ce2Si2O7", "space_group": "P2_1/c", "property": "effective masses", "method": {"name": "r²SCAN+U without spin–orbit coupling or phonons, as the bare bands' conductivity masses, averaged over each edge's carriers at 300 K", "program": "The DFT code and BoltzTraP2 26.3.1"}, "notes": ["A carrier's mass is the harmonic mean over directions.", "The distance to the next band is the least at one k-point, among the states within 0.1 eV of the edge.", "A density-of-states mass is that of one band with both spins which would hold as many carriers.", "The moments are held in their order, which a real crystal may have lost at 300 K. Another order, even of nearly the same energy, can halve or double a heavy mass.", "Values are capped at 50 mₑ. A heavier mass is only rough, and the interpolation's noise can make it far too light.", "These masses can depend strongly on the U, and with the same U two codes differed by a quarter in one of our tests. Real carriers in such a crystal may hop as small polarons, which are left out.", "Coordinates of k are in the reciprocal axes of the conventional cell.", "The remaining notes are on the crystal's structure and ground state.", "A real form can lie above another if it is made at high pressure or temperature. DFT can also misrank two forms, as r²SCAN puts rutile above anatase, and hcp Co above bcc.", "In our tests on UO₂, CeO₂ and CeF₃, the gap in r²SCAN+U was about 1 to 3 eV too narrow (against the measured gaps in Chen and Kaltsoyannis, J. Phys. Chem. C 126, 11426, 2022; Lukens et al., Chemical Science, 2023; and Itoh et al., Journal of Luminescence, 2009).", "r²SCAN+U can choose the wrong magnetic order, or give one to a crystal that really has none."], "caution": "Some of these results are doubtful; see the notes after them.", "values": {"electron_mass_mₑ": "over 50", "electron_masses_by_direction_mₑ": {"along b": 22, "at 6° from a": "over 50", "at 6° from the normal to the ab plane": "over 50"}, "electron_density_of_states_mass_mₑ": 20, "effective_density_of_conduction_states_at_300_K_per_cm3": 2.3e+21, "conduction_bottom_at": "zone-boundary point k = (0.5, 0, 0)", "distance_to_the_next_conduction_band_of_its_spin_eV": 0.0, "distance_to_the_conduction_bottom_of_the_other_spin_eV": 0.83, "hole_mass_mₑ": "over 50", "hole_masses_by_direction_mₑ": {"along a": "over 50", "along b": "over 50", "normal to the ab plane": "over 50"}, "hole_density_of_states_mass_mₑ": 29, "effective_density_of_valence_states_at_300_K_per_cm3": 3.9e+21, "valence_top_at": "zone-boundary point k = (0.5, 0, 0)", "distance_to_the_next_valence_band_of_its_spin_eV": 0.0, "distance_to_the_valence_top_of_the_other_spin_eV": 2.92}, "structure": {"cell": {"a": 5.443, "b": 8.719, "c": 14.157, "beta": 112.32}, "sites": [["Ce", "4e", 0.014, 0.1933, 0.2671], ["Ce", "4e", 0.3319, 0.1073, 0.5895], ["Si", "4e", 0.2532, 0.747, 0.0258], ["Si", "4e", 0.4485, 0.5049, 0.6796], ["O", "4e", 0.0847, 0.6451, 0.079], ["O", "4e", 0.0694, 0.7416, 0.9058], ["O", "4e", 0.2665, 0.0861, 0.7591], ["O", "4e", 0.2691, 0.5269, 0.7488], ["O", "4e", 0.2968, 0.5776, 0.5667], ["O", "4e", 0.4667, 0.156, 0.4465], ["O", "4e", 0.4766, 0.6725, 0.327]], "relaxed_in": "r²SCAN+U (U = 1 eV on Ce)", "starting_structure": "a measured one from the Crystallography Open Database"}, "ground_state": {"method": "r²SCAN+U", "program": "dft", "energy_above_hull_meV_per_atom": 6, "magnetic_order": "ferromagnetic", "kind_of_order_is_decided_in_this_method": false}, "notes_on_the_results": {"notes": ["Electrons, whose edge lies at the zone-boundary point k = (0.5, 0, 0): 21.5 mₑ along b, 460 at 6° from a and 1300 at 6° from the normal to the ab plane, with a harmonic mean of 61. Their density-of-states mass, that of one band with both spins which would hold as many carriers as all their valleys do, is 20.3 mₑ. Two bands of one spin meet at the edge, to within 5 meV. The other spin's edge lies about 0.83 eV higher.", "Holes, whose edge lies at the zone-boundary point k = (0.5, 0, 0): 140 mₑ along a, 1000 along b and 11000 normal to the ab plane, with a harmonic mean of 370. Their density-of-states mass, that of one band with both spins which would hold as many carriers as all their valleys do, is 29.1 mₑ. Two bands of one spin meet at the edge, to within 5 meV. The other spin's edge lies about 2.92 eV lower.", "HSE06 puts the conduction bottom at Γ, so the electrons' masses may differ from these.", "HSE06 puts the valence top at zone-boundary point k = (0.5, 0.5, 0), so the holes' masses may differ from these.", "The gap of these bands, 1.76 eV, is well under HSE06's, 4.36, so their edges may be other states than the real ones, or have other shapes.", "The conduction band may be cerium's 4f, which r²SCAN misplaces.", "The remaining notes are on the crystal's structure and ground state.", "The crystal lies 6 meV per atom above another structure of this formula, in space group P4_1.", "The magnetic order is undecided, since the lowest states are too close to rank with confidence."], "on_the_method": {"known_error": "We have no test on magnets or on bands as narrow as its electrons' and holes', whose masses depend strongly on the functional and the U, and whose real carriers often hop as small polarons."}}, "run_times": {"this_property": ["r²SCAN+U single point with band energies, 5 runs (44 atoms, 60 k-points, spin-polarised): from 2.0 min (bands at 2 k-points) to 8.5 min (bands at 320 k-points) on 16 vCPUs (AMD EPYC), summing to 25 min.", "BoltzTraP2, band interpolation and Boltzmann transport (44 atoms, 32 bands, 66 irreducible k-points): 5 s on 4 vCPUs (Intel Xeon).", "Together these used 6.7 vCPU-hours."]}}